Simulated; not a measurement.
{"formula": "CaLaPd2Zn2", "space_group": "P-3m1", "property": "electric field gradients and quadrupole couplings", "method": {"name": "r²SCAN", "program": "our DFT code", "known_error": "In our tests on 74 crystals, 83 quadrupole couplings of various elements lay typically 10% from the measured ones, and within 25% four times in five, though small ones can be far off."}, "notes": ["The gradients are for atoms at rest. Vzz is the tensor's principal value of largest size. A coupling is the size of eQVzz/h, for the isotope's tabulated quadrupole moment Q (Stone, IAEA, INDC(NDS)-0833, 2021).", "The gradient at Pd is what is left of large parts that cancel. In our repeats of gradients over 0.3 × 10²¹ V/m² that passed our other checks, our DFT code's and VASP's sizes differed by over a quarter at 3 of 36 sites of Pd and 12 of 55 of Pt."], "caution": "Some of these results are doubtful; see the notes after them.", "values": {"sites": {"Ca": {"Vzz_1e21_V_per_m2": -0.77, "asymmetry": 0.0, "isotope": "43Ca", "quadrupole_coupling_size_MHz": 0.757, "highest_NQR_line_MHz": 0.162}, "La": {"Vzz_1e21_V_per_m2": -4.34, "asymmetry": 0.0, "Vzz_axis": "along c", "isotope": "139La", "quadrupole_coupling_size_MHz": 21.6, "highest_NQR_line_MHz": 4.63}, "Pd": {"Vzz_1e21_V_per_m2": 7.6, "asymmetry": 0.0, "isotope": "105Pd", "quadrupole_coupling_size_MHz": 121, "highest_NQR_line_MHz": 36.4}, "Zn": {"Vzz_1e21_V_per_m2": 8.42, "asymmetry": 0.0, "isotope": "67Zn", "quadrupole_coupling_size_MHz": 24.8, "highest_NQR_line_MHz": 7.45}}}, "structure": {"cell": {"a": 4.414, "c": 7.768}, "sites": [["Ca", "1a", 0, 0, 0], ["La", "1b", 0, 0, 0.5], ["Pd", "2d", "1/3", "2/3", 0.2519], ["Zn", "2d", "1/3", "2/3", 0.7646]], "relaxed_in": "r²SCAN", "starting_structure": "a calculated one from the Alexandria database"}, "ground_state": {"method": "r²SCAN", "program": "our DFT code", "energy_above_hull_meV_per_atom": 38, "magnetic_order": "none"}, "notes_on_the_results": {"notes": ["At Ca, Pd and Zn, a coarser mesh of k-points may change the gradient by up to a quarter, or by 0.04 × 10²¹ V/m² where it is small."]}, "run_times": {"this_property": ["Our DFT code, r²SCAN single point with electric field gradients (6 atoms, 3,600 k-points): 16 s on 16 vCPUs (AMD EPYC).", "Our DFT code, r²SCAN single point with electric field gradients (6 atoms, 1,800 k-points): 30 s on 4 vCPUs (AMD EPYC).", "Together these used 6.3 vCPU-minutes."]}}